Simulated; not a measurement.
{"formula": "La3FeSn", "space_group": "Pm-3m", "property": "electric field gradients and quadrupole couplings", "method": {"name": "r²SCAN", "program": "dft", "known_error": "In our tests on 74 crystals, 83 quadrupole couplings of various elements lay typically 10% from the measured ones, and within 25% four times in five, though small ones can be far off."}, "notes": ["The gradients are for atoms at rest. Vzz is the tensor's principal value of largest size. A coupling is the size of eQVzz/h, for the isotope's tabulated quadrupole moment Q (Stone, IAEA, INDC(NDS)-0833, 2021).", "Spin–orbit coupling is left out, which can move the gradients at and beside Sn. In our tests it moved some heavy elements' by next to nothing, and Bi's in Bi₂Se₃ by over half.", "The remaining notes are on the crystal's structure and ground state.", "r²SCAN puts the magnetic metals Cr, Fe and Co too low in energy beside many of their compounds, so one that has been made can seem unstable, most of all where that element is among its competing phases."], "caution": "The crystal's structure or ground state is in some doubt; see the notes after the results.", "structure": {"cell": {"a": 5.229}, "sites": [["La", "3c", 0, 0.5, 0.5], ["Fe", "1b", 0.5, 0.5, 0.5], ["Sn", "1a", 0, 0, 0]], "relaxed_in": "r²SCAN", "starting_structure": "a calculated one from the Alexandria database"}, "values": {"sites": {"La": {"Vzz_1e21_V_per_m2": 24.5, "asymmetry": 0.0, "Vzz_axis": "along ⟨100⟩ (towards a neighbouring Fe)", "isotope": "139La", "quadrupole_coupling_size_MHz": 122, "highest_NQR_line_MHz": 26.2}, "Fe": {"Vzz_1e21_V_per_m2": 0.0}, "Sn": {"Vzz_1e21_V_per_m2": 0.0}}}, "ground_state": {"method": "r²SCAN", "program": "dft", "energy_above_hull_meV_per_atom": 102, "magnetic_order": "none"}, "notes_on_the_results": {"notes": ["Among the atoms of La, Vzz lies along 3 different directions.", "The remaining notes are on the crystal's structure and ground state.", "Another structure of this formula, one from OQMD in space group Pm, lies 7 meV per atom below the crystal."]}, "run_times": {"this_property": ["r²SCAN single point with electric field gradients, 2 runs (5 atoms): 12 s (1,372 k-points) and 17 s (2,916 k-points) on 4 vCPUs (AMD EPYC)."]}}